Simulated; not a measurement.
{"formula": "K3TmSb2O6", "space_group": "P-3m1", "property": "refractive index and optical absorption", "method": {"name": "r²SCAN by independent particles, moved to HSE06's gap, without excitons, local fields, phonons or spin–orbit coupling", "program": "our DFT code", "known_error": "We have no test with 4f electrons held in the core, and in our tests on 54 other crystals with direct gaps over 1.2 eV, it missed the refractive index measured below the gap by 3% on average."}, "notes": ["If p, d or f levels of Sb form a band edge, spin–orbit coupling mixes them, which can shrink the spread between polarisations. The 4f electrons of Tm are held in the core, so every transition from or to them is missing, and the real crystal can absorb light below these onsets.", "The onsets share the error of HSE06's gap. In our tests on six semiconductors with 4f electrons in the core, HSE06's gap was narrower than the measured one, mostly an edge of absorption, by 0.35 eV on average and by up to 0.6.", "The remaining notes are on the crystal's structure and ground state.", "Tm is calculated as trivalent, with its 4f electrons held in the core, so their moment and levels are left out. Its PAW file is pslibrary's, regenerated with an added f projector that was set by agreement with VASP.", "Tm's empty 4f level may really lie below the conduction band, and narrow the gap.", "The gap in r²SCAN is usually too narrow, unless a real 4f level lies inside it.", "The ground state's values with spin–orbit coupling are our DFT code's without it, plus the changes that VASP finds in r²SCAN, since our DFT code can't add it with our PAW files that hold 4f electrons in the core."], "caution": "Some of these results are doubtful; see the notes after them.", "values": {"refractive_index_at_long_wavelengths": 1.86, "electronic_permittivity": 3.45, "refractive_index_at_589_nm": 1.91, "refractive_index_at_589_nm_by_polarisation": {"across c": 1.94, "along c": 1.85}, "birefringence_at_long_wavelengths": 0.078, "birefringence_at_589_nm": 0.098, "abbe_number": 21, "onset_of_direct_absorption_at_1_per_μm_eV": 4.27, "onset_above_band_gap_eV": 0.5, "onset_of_direct_absorption_at_10_per_μm_eV": 4.4, "direct_absorption_at_589_nm_per_μm": 0, "efficiency_of_an_ideal_solar_cell_0.5_μm_thick_by_direct_absorption_percent": 0.0}, "structure": {"cell": {"a": 5.997, "c": 7.068}, "sites": [["K", "1a", 0, 0, 0], ["K", "2d", "1/3", "2/3", 0.3536], ["Tm", "1b", 0, 0, 0.5], ["Sb", "2d", "1/3", "2/3", 0.8206], ["O", "6i", 0.1712, 0.8288, 0.687]], "relaxed_in": "r²SCAN", "starting_structure": "a calculated one from the Alexandria database"}, "ground_state": {"method": "r²SCAN", "program": "our DFT code", "energy_above_hull_meV_per_atom": 0, "magnetic_order_without_4f_moments": "none"}, "notes_on_the_results": {"notes": ["Every transition is moved up by 0.67 eV, which makes the least direct gap 4.27 eV, as in HSE06. The band gap in HSE06 is 3.77 eV, and without phonons nothing is absorbed between the two.", "The transition across r²SCAN's least direct gap, at Γ, is allowed: its Kane energy 2|p|²/m is 3.49 eV, as a mean over polarisations (5.2 across c and 0.00 along c). That is summed over the 2 transitions within about 0.03 eV of the lowest.", "Some polarisation reaches 1 per μm at 4.27 eV, and at 4.49 eV all of them do, a spread of 0.22 eV. By axis, it is first reached at 4.27 eV across c and 4.49 eV along c.", "Up to 11 eV, the mean ε₂, smoothed by 0.1 eV, has 5 peaks, of which the lowest in energy and the most prominent are 4.0 at 4.6 eV, 2.8 at 5.1 eV, 2.5 at 6.1 eV and 4.1 at 7.8 eV.", "Spin–orbit coupling, which is left out, narrows the least direct gap by an estimated 0.08 eV, and may move the onsets by as much."]}, "run_times": {"this_property": ["Our DFT code, HSE06 single point with band energies (12 atoms, 36 k-points, bands at 3 k-points): 46 s on 16 vCPUs (Intel Xeon).", "Our DFT code, r²SCAN single point with independent-particle optics (12 atoms, 100 k-points, 101 bands, k·p interpolation between the k-points): 45 s on 4 vCPUs (Intel Xeon).", "Our DFT code, r²SCAN single point with independent-particle optics (12 atoms, 100 k-points, 1 k-point for the optics, 29 empty bands): 14 s on 4 vCPUs (Intel Xeon).", "Together these used 16 vCPU-minutes."]}}